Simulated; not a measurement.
{"formula": "CaNiAl4", "space_group": "Pmma", "property": "optical response and colour of a metal", "method": {"name": "r²SCAN", "program": "dft", "known_error": "In our tests on 21 metals, its reflectance near 633 nm missed the measured one by 4 percentage points in the median, but by 19 to 28 in copper, TiN and AuAl₂, and in an earlier test by 38 in VN."}, "notes": ["The spectrum is that of independent particles, without local fields or spin–orbit coupling. The free electrons' damping isn't calculated, but taken as 0.1 eV. The transitions between bands are smeared by 0.1 eV, and their lifetimes, which would smooth peaks and dips, are left out.", "A reflectance is a flat surface's at normal incidence, and the colour is that of its mirror reflection in daylight. They and ε are means over polarisations. The film is free-standing and has that mean ε, and the sunlight is AM1.5G. The sphere is far smaller than the wavelength, and a value for a range is a mean over photon energy.", "The lowest plasmon is taken as the first energy at which ε₁ rises through zero with an ε₂ under 2, or under 5 if that zero is sharp. The strongest peak of energy loss can lie far higher. Over 8 eV ε₁ often grazes zero, so the plasmon can be many eV wide, and another zero could have counted. Its energy hasn't been tested against measurement."], "structure": {"cell": {"a": 7.652, "b": 3.969, "c": 6.885}, "sites": [["Ca", "2e", 0.25, 0, 0.3924], ["Ni", "2e", 0.25, 0, 0.8162], ["Al", "2a", 0, 0, 0], ["Al", "2f", 0.25, 0.5, 0.0507], ["Al", "4j", 0.0679, 0.5, 0.7051]], "relaxed_in": "r²SCAN", "starting_structure": "a calculated one from the Alexandria database"}, "values": {"unscreened_plasma_energy_of_free_electrons_eV": 3.32, "least_unscreened_plasma_energy_over_polarisations_eV": 3.16, "polarisation_of_plasmon_and_onset": "along b", "lowest_plasmon_eV": 14.69, "interband_onset_eV": null, "reflectance_percent": {"450 nm": 65, "550 nm": 64, "633 nm": 63, "650 nm": 63}, "permittivity_at_633_nm": {"ε1": 3.2, "ε2": 40}, "interband_ε2": {"0.5 eV": 17, "0.75 eV": 14, "1 eV": 18, "1.25 eV": 31, "1.5 eV": 36, "2 eV": 39, "3 eV": 18, "5 eV": 6.5}, "colour_CIELAB": {"L*": 84, "a*": 0, "b*": -1, "C*": 1}, "sunlight_absorbed_by_an_opaque_piece_percent": 40, "daylight_through_a_10_nm_film_percent": 12, "width_of_hyperbolic_range_eV": 0.0, "absorption_of_a_small_sphere_in_water_um2_per_um3": {"400 to 700 nm": 9.5, "700 to 1350 nm": 2.4}, "mean_interband_ε2_from_800_to_2500_nm": 23}, "ground_state": {"method": "r²SCAN", "program": "dft", "energy_above_hull_meV_per_atom": 4, "magnetic_order": "none"}, "notes_on_the_results": {"notes": ["The free electrons' plasma energy is 3.32 eV (3.2 along a, 3.6 along b and 3.2 along c). The plasmon is given for light polarised along b, where the crystal conducts best. That polarisation's ε₁ first rises through zero at 0.65 eV, but with an ε₂ of 11 that is too damped to count as a plasmon. The lowest zero that is sharp, or has little loss, is the plasmon at 14.69 eV.", "Up to 8 eV, the mean ε₂ of the transitions between bands has a local peak of 43 at 1.8 eV. For light polarised along b, the ε₂ of the transitions between bands is already over 1 at 0.3 eV, the lowest energy that is looked at, so no onset is given. A clear window, in which it stays under 1 just above the plasmon, is looked for only where the plasmon lies under 5 eV.", "At 633 nm, by axis, ε is −1.1 + 44i along a, 6.2 + 34i along b and 4.4 + 42i along c. Depending on the polarisation, it reflects 66% along a, 59% along b and 64% along c, a contrast of 7 points.", "The absorption of a small sphere of it in water has no strong, clear peak between 0.5 and 5 eV, but rises to 71 μm² per μm³ by 5 eV. The sphere's plasmon needs ε₁ near −3.5 and a small ε₂.", "From 2.30 eV to 2.62 eV, ε₁ is negative for one polarisation and positive for another, and that is the widest of several such stretches. But to count as hyperbolic it has to be larger in size than ε₂ in both, and no such range is 0.05 eV wide. Within that stretch it comes nearest at 2.44 eV, where ε is −11 + 28i along a, 1.9 + 25i along b and −9.6 + 30i along c."]}, "run_times": {"this_property": ["r²SCAN single point with independent-particle optics (12 atoms, 320 k-points, 160-point k-mesh for the optics, 124 bands, k·p interpolation between the k-points): 1.7 min on 4 vCPUs (AMD EPYC)."]}}